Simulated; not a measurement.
{"formula": "Co2Rh3", "space_group": "C2/m", "property": "magnetic moments under pressure", "method": {"name": "r²SCAN, from cells of slightly less and more volume with the shape and atoms relaxed, at 0 K", "program": "dft", "known_error": "In our tests of r²SCAN on three strongly magnetic metals, the net moment's fall with pressure was within 12% of the measured one in two of them, but three times too small in YFe₂, and in 29 crystals whose d ln m/d ln V was 1 or more, another meta-GGA found no magnetic order in half, and typically differed by a factor of two in the rest."}, "notes": ["The remaining notes are on the crystal's structure and ground state.", "r²SCAN puts the magnetic metals Cr, Fe and Co too low in energy beside many of their compounds, so one that has been made can seem unstable, most of all where that element is among its competing phases.", "r²SCAN can give a metal moments that are too large, or that the real one lacks, and can choose the wrong order."], "caution": "The crystal's structure or ground state is in some doubt; see the notes after the results.", "values": {"log_moment_slope_with_log_volume": 2.06, "hydrostatic_bulk_modulus_GPa": 215}, "structure": {"cell": {"a": 8.758, "b": 2.661, "c": 6.454, "beta": 121.26}, "sites": [["Co", "4i", 0.3917, 0, 0.5976], ["Rh", "2a", 0, 0, 0], ["Rh", "4i", 0.1897, 0, 0.7815]], "relaxed_in": "r²SCAN", "starting_structure": "a calculated one from the Alexandria database"}, "ground_state": {"method": "r²SCAN", "program": "dft", "energy_above_hull_meV_per_atom": 57, "magnetic_order": "ferromagnetic"}, "notes_on_the_results": {"notes": ["With 2% less and more volume (steps of 0.02 in ln V), and the shape and atoms relaxed, in the same magnetic order, the pressure changes by +4.62 and −3.97 GPa, which is a bulk modulus of 215 GPa. Each 1% of volume changes a by 0.28%, b by 0.26% and c by 0.28%, and the angles too.", "The integral of the spin density's size, which is 1.37 μB per atom, changes by −3.92% when squeezed and by +4.34% when stretched, so d ln m/d ln V is 2.06. The net moment changes by −0.246 and +0.276 μB per formula unit.", "The remaining notes are on the crystal's structure and ground state.", "The ground state leaves out spin–orbit coupling, which is strong on Rh, and can change or remove the moments, and with them the order and any gap."]}, "run_times": {"this_property": ["r²SCAN relaxation in a fixed cell, 7 runs (5 atoms, 1,470 k-points, spin-polarised): from 15 s (3 steps) to 55 s (4 steps) on 16 vCPUs, summing to 3.8 min."]}}